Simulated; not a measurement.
{"formula": "AgCd2GaSe4", "space_group": "I-42m", "property": "orbital make-up of the electronic states", "method": {"name": "r²SCAN+rVV10, with Löwdin's projections of the states", "program": "our DFT code", "known_error": "In our tests on 61 crystals, our DFT code and VASP agreed within 0.05 eV on a centre and 1 point on a share nine times in ten, but another choice of orbitals often changes a share by 10 to 60% of itself, and typically moves a centre by 0.1 eV, or by 0.3 for an early metal's d and 0.7 for a metal's p."}, "notes": ["Our DFT code projects the states on free atoms' orbitals, made orthogonal by Löwdin's method, and our own script averages over energy, so counts and shares are approximate.", "A shell's centre is the mean energy of the middle 80% of its filled states, over all its element's atoms, and its marks are the means around their 10% and 90% points. Its count includes its share of the bonds, so a formally empty shell has one too.", "In our tests against measurement (in arXiv:1505.05245 and arXiv:2007.11150), r²SCAN put the d states of Zn and Cd 1.6 to 3.2 eV too high.", "Energies are from the valence-band top, and states are counted down to −12 eV, or −17 for Cd 4d, Ga 4s, Ga 4p and Se 4p. A shell may have gaps between its marks, so its centre is a mean and needn't be a level. Weight in a distant band can pull a mark far out, and the centre too.", "The shares of the highest filled and the lowest empty state are means over any states that are degenerate with them. Those within 0.3 eV can differ, since a flatter band nearby can outweigh that state.", "These states are calculated without spin–orbit coupling, which would split Se 4p.", "The remaining notes are on the crystal's structure and ground state.", "r²SCAN+rVV10 puts Cu's and Ag's filled d levels too high, so such a compound's gap is typically 0.6 to 1.1 eV too narrow, and can close."], "caution": "Some of these results are doubtful; see the notes after them.", "structure": {"cell": {"a": 6.056, "c": 11.52}, "sites": [["Ag", "2a", 0, 0, 0], ["Cd", "4d", 0, 0.5, 0.25], ["Ga", "2b", 0, 0, 0.5], ["Se", "8i", 0.2333, 0.2333, 0.383]], "relaxed_in": "r²SCAN+rVV10", "starting_structure": "a calculated one from the Alexandria database"}, "values": {"filled_shells": {"Ag 4d": {"electrons_per_atom": 9.9, "centre_eV": -2.99, "lower_mark_eV": -4.0, "upper_mark_eV": -1.2}, "Cd 4d": {"electrons_per_atom": 10.0, "centre_eV": -8.2, "lower_mark_eV": -8.4, "upper_mark_eV": -7.9}, "Ga 4s": {"electrons_per_atom": 1.0, "centre_eV": -7.63, "lower_mark_eV": -13.5, "upper_mark_eV": -4.9}, "Ga 4p": {"electrons_per_atom": 1.7, "centre_eV": null, "lower_mark_eV": null, "upper_mark_eV": -1.9}, "Se 4p": {"electrons_per_atom": 4.9, "centre_eV": -2.53, "lower_mark_eV": -5.2, "upper_mark_eV": -0.7}}, "shares_within_0.3_eV_of_the_valence_band_top_percent": {"Se 4p": 76, "Ag 4d": 19, "Cd 4d": 2, "the rest": 3}, "shares_within_0.3_eV_of_the_conduction_band_bottom_percent": {"Se 4p": 13, "Ga 4s": 12, "Ag 4d": 1, "the rest": 74}, "shares_of_the_highest_filled_state_percent": {"Se 4p": 79, "Ag 4d": 16, "Cd 4d": 2, "the rest": 2}, "shares_of_the_lowest_empty_state_percent": {"Ga 4s": 13, "Se 4p": 3, "the rest": 84}}, "ground_state": {"method": "r²SCAN+rVV10", "program": "our DFT code", "energy_above_hull_meV_per_atom": 2, "magnetic_order": "none"}, "notes_on_the_results": {"notes": ["Part of Ga 4p lies far down, among the s bands, which pull its lower mark down to −12.8 eV, and can pull its centre too, which comes out at −6.09 eV, so neither is given as a value.", "At the conduction-band bottom the band is so light that few k-points lie near it, so the shares within 0.3 eV of it may be off by 10 points.", "The rest of the states lies in shells that aren't named, such as most elements' outer s, or in no orbital, as between the atoms. At the conduction-band bottom it is so large that the named shells are a poor description. Most metals' empty p shells aren't projected on, so their neighbours' counts and shares take in part of that weight."]}, "run_times": {"this_property": ["Our DFT code, r²SCAN+rVV10 single point with density of states (8 atoms, 6×6×6 k-mesh, 11×11×11 k-mesh for the density of states): 18 s on 16 vCPUs (AMD EPYC)."]}}